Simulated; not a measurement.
{"formula": "SrCa2LaPt", "space_group": "P4/mmm", "property": "plasma frequency and Fermi velocity", "method": {"name": "r²SCAN", "program": "The DFT code and BoltzTraP2 26.3.1", "known_error": "In our tests on 28 metals, its plasma frequencies missed the measured ones by 13% in the median and were mostly too high, most of all in the magnets Fe and FeSn, at 1.7 and 2.6 times the measured."}, "notes": ["BoltzTraP2 interpolated the bands from 115 irreducible k-points. The sums over the Fermi surface are at 300 K, without spin–orbit coupling. The plasma frequency is Drude's, unscreened. All electrons are taken to have one mean free path λ, which isn't calculated. Correlations that make electrons heavier are left out."], "structure": {"cell": {"a": 5.842, "c": 5.613}, "sites": [["Sr", "1a", 0, 0, 0], ["Ca", "2e", 0, 0.5, 0.5], ["La", "1c", 0.5, 0.5, 0], ["Pt", "1d", 0.5, 0.5, 0.5]], "relaxed_in": "r²SCAN", "starting_structure": "a calculated one from the Alexandria database"}, "values": {"plasma_frequency_eV": 2.69, "rms_fermi_velocity_1e5_m_per_s": 4.4, "resistivity_times_mean_free_path_1e-16_ohm_m2": 30.2, "lowest_plasma_frequency_eV": 2.36, "highest_plasma_frequency_eV": 3.26, "resistivity_times_mean_free_path_along_best_axis_1e-16_ohm_m2": 20.6, "resistivity_times_mean_free_path_along_worst_axis_1e-16_ohm_m2": 39.3}, "ground_state": {"method": "r²SCAN", "program": "dft", "energy_above_hull_meV_per_atom": 32, "magnetic_order": "none"}, "notes_on_the_results": {"notes": ["The plasma frequency is 2.36 eV in the ab plane and 3.26 along c, with a root mean square of 2.69. On their own k-mesh, these sums have 0.55 states per eV and atom at the Fermi level.", "The resistivity times λ is 39.3 × 10⁻¹⁶ Ω m² in the ab plane and 20.6 along c, with a harmonic mean of 30.2."]}, "run_times": {"this_property": ["r²SCAN single point with band energies, 2 runs (5 atoms, 250 k-points): 13 s (bands at 115 k-points) and 16 s (bands at 54 k-points) on 4 vCPUs (AMD EPYC).", "r²SCAN single point with band energies (5 atoms, 250 k-points, bands at 320 k-points): 9 s on 16 vCPUs (AMD EPYC).", "BoltzTraP2, band interpolation and Boltzmann transport, 2 runs (5 atoms, 4 bands): 3 s (54 irreducible k-points) and 3 s (115 irreducible k-points) on 4 vCPUs (AMD EPYC).", "Together these used 4.7 vCPU-minutes."]}}